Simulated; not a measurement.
{"formula": "KYW2O8", "space_group": "C2/c", "property": "electronic permittivity and Born charges", "method": {"name": "HSE06 perturbation theory, with the ions held, on the structure from r²SCAN", "program": "dft", "known_error": "In our tests of HSE06 on 19 crystals without moments, the electronic permittivity was typically 2% from the measured one, and at worst 35% too low."}, "notes": ["The indices and the reflectance, at normal incidence, hold well below the gap and above the vibrations, and the polarisability is by Clausius and Mossotti's relation. A single permittivity is a mean over directions, and the single index and the reflectance follow from the mean electronic permittivity. The principal indices are listed lowest first, and the birefringence is their spread.", "Tensors have x along a and y in the plane of a and b, and a Born tensor is that of the atom at its site's listed position, with a row for each direction of the field. An element's sites are numbered in the structure's order.", "The structure's stability wasn't tested in HSE06.", "The values leave out spin–orbit coupling.", "The remaining notes are on the crystal's structure and ground state.", "In a wide-gap oxide of Ti, V, Nb, Ta, Mo or W, the gap in r²SCAN is typically 0 to 15% below the measured edge of absorption, by our tests."], "caution": "The crystal's structure or ground state is in some doubt; see the notes after the results.", "values": {"electronic_permittivity": 3.83, "refractive_index": 1.96, "principal_refractive_indices": [1.92, 1.963, 1.991], "birefringence": 0.07, "reflectance_below_the_gap": 0.105, "electronic_polarisability_Å3_per_formula_unit": 18.3, "electronic_permittivity_tensor": [[3.91, 0, -0.05], [0, 3.69, 0], [-0.05, 0, 3.9]], "born_charges_e": [{"site": "K", "mean": 1.26, "tensor": [[1.15, 0, 0.1], [0, 1.42, 0], [0.09, 0, 1.2]]}, {"site": "Y", "mean": 4.63, "tensor": [[4.41, 0, -0.17], [0, 5.32, 0], [-0.03, 0, 4.18]]}, {"site": "W", "mean": 5.77, "tensor": [[6.25, -0.28, -0.29], [0.48, 4.93, -0.51], [-0.29, -0.18, 6.13]]}, {"site": "O1", "mean": -2.38, "tensor": [[-1.9, 0.28, -0.72], [0.38, -2.29, -0.73], [-0.58, -0.74, -2.94]]}, {"site": "O2", "mean": -2.15, "tensor": [[-3.44, 1.53, -0.35], [1.43, -1.81, 0.22], [-0.41, 0.35, -1.19]]}, {"site": "O3", "mean": -2.03, "tensor": [[-2.37, -0.53, 1.62], [-0.26, -1.14, 0.28], [1.48, 0.54, -2.58]]}, {"site": "O4", "mean": -2.16, "tensor": [[-1.32, 0.29, -0.22], [0.05, -3.06, 1.19], [-0.23, 1.34, -2.1]]}]}, "measured": ["Measured: refractive index 2.011 (at 1060 nm, middle principal value, Sellmeier fit to minimum-deviation measurements)."], "structure": {"cell": {"a": 10.662, "b": 10.365, "c": 7.551, "beta": 130.82}, "sites": [["K", "4e", 0, 0.2009, 0.25], ["Y", "4e", 0, 0.7722, 0.25], ["W", "8f", 0.1966, 0.5007, 0.736], ["O", "8f", 0.0236, 0.3919, 0.9707], ["O", "8f", 0.126, 0.0812, 0.6881], ["O", "8f", 0.1912, 0.4245, 0.4435], ["O", "8f", 0.2253, 0.1573, 0.126]], "relaxed_in": "r²SCAN", "starting_structure": "a calculated one from the Materials Project"}, "ground_state": {"method": "r²SCAN", "program": "dft", "energy_above_hull_meV_per_atom": 0, "magnetic_order": "none"}, "notes_on_the_results": {"notes": ["The remaining notes are on the crystal's structure and ground state.", "Learned potentials relaxed some other structures of this formula and put them higher, and DFT didn't calculate them, so one may still be lower."]}, "run_times": {"this_property": ["HSE06 single point (24 atoms, 2×2×2 k-mesh): 12 s on 16 vCPUs (AMD EPYC).", "HSE06 DFPT permittivity and Born charges with their ground state (24 atoms, 2×2×2 k-mesh, further k-points of its own for the field's response): 70 s on 16 vCPUs (AMD EPYC).", "Together these used 22 vCPU-minutes."]}}